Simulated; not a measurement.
{"formula": "MnBr2Cl", "space_group": "Pnna", "property": "Bader charges", "method": {"name": "r²SCAN+U+rVV10 (U = 1.7 eV on Mn), with Bader's analysis of the density", "program": "our DFT code", "known_error": "In our tests on over 100 crystals, our DFT code's and VASP's mean charges of an element differed by 0.01 e in the median, and by about 0.3 e at most, in perchlorates, where our DFT code's match a calculation with all the electrons."}, "notes": ["A Bader charge is not an oxidation state: in a salt it's usually smaller, and in an alloy it also counts how the atoms share the space.", "Our own script averages the atoms' charges, and gives any maximum of the density on a bond between two like atoms of a non-metal or metalloid to those atoms.", "Electrons between the atoms, as in an electride, count as an atom's unless the density has a maximum there.", "The remaining notes are on the crystal's structure and ground state.", "r²SCAN+U+rVV10 can choose the wrong magnetic order, or give one to a crystal that really has none."], "caution": "The crystal's structure or ground state is in some doubt; see the notes after the results.", "structure": {"cell": {"a": 6.312, "b": 5.973, "c": 10.803}, "sites": [["Mn", "4c", 0.25, 0, 0.0971], ["Br", "8e", 0.0693, 0.2369, 0.9181], ["Cl", "4d", 0.0943, 0.25, 0.25]], "relaxed_in": "r²SCAN+U+rVV10 (U = 1.7 eV on Mn)", "starting_structure": "a calculated one from the Alexandria database"}, "values": {"mean_charges_e": {"Mn": 1.47, "Br": -0.43, "Cl": -0.62}, "mean_basin_volumes_Å3": {"Mn": 10.4, "Br": 31.7, "Cl": 28.0}}, "ground_state": {"method": "r²SCAN+U+rVV10", "program": "our DFT code", "energy_above_hull_meV_per_atom": 111, "magnetic_order": "ferromagnetic"}, "notes_on_the_results": {"notes": ["The remaining notes are on the crystal's structure and ground state.", "The crystal comes out as a metal with its U, which suits insulators: a U favours moments, and an order of charges or orbitals that would open a gap can be missed."]}, "run_times": {"this_property": ["Our DFT code, r²SCAN+U+rVV10 single point with Bader charges (16 atoms, 216 k-points, spin-polarised): 41 s on 16 vCPUs (AMD EPYC)."]}}